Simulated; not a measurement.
{"formula": "La2SiCl2", "space_group": "P-3m1", "property": "orbital make-up of the electronic states", "method": {"name": "r²SCAN+rVV10, with Löwdin's projections of the states", "program": "our DFT code", "known_error": "In our tests on 61 crystals, our DFT code and VASP agreed within 0.05 eV on a centre and 1 point on a share nine times in ten, but another choice of orbitals often changes a share by 10 to 60% of itself, and typically moves a centre by 0.1 eV, or by 0.3 for an early metal's d and 0.7 for a metal's p."}, "notes": ["Our DFT code projects the states on free atoms' orbitals, made orthogonal by Löwdin's method, and our own script averages over energy, so counts and shares are approximate.", "A shell's centre is the mean energy of the middle 80% of its filled states, over all its element's atoms, and its marks are the means around their 10% and 90% points. Its count includes its share of the bonds, so a formally empty shell has one too.", "Energies are from the valence-band top, and states are counted down to −12 eV, or −17 for La 5d, Si 3p and Cl 3p. A shell may have gaps between its marks, so its centre is a mean and needn't be a level. Weight in a distant band can pull a mark far out, and the centre too.", "The shares of the highest filled and the lowest empty state are means over any states that are degenerate with them. Those within 0.3 eV can differ, since a flatter band nearby can outweigh that state.", "The rest of the states lies in shells that aren't named, such as most elements' outer s, or in no orbital, as between the atoms. Most metals' empty p shells aren't projected on, so their neighbours' counts and shares take in part of that weight.", "The d shell of La is wide enough to take in part of the neighbours' states, so its weight in the filled states can be too high.", "The f shell of La is empty in the free atom, so its count is mixed in from other states, and its weight in the filled states depends much on the projection.", "r²SCAN puts the empty f levels of La too low, so their share of the lowest empty states can be too high."], "caution": "The crystal's structure or ground state is in some doubt; see the notes after the results.", "structure": {"cell": {"a": 4.455, "c": 8.404}, "sites": [["La", "2d", "1/3", "2/3", 0.2016], ["Si", "1a", 0, 0, 0], ["Cl", "2d", "1/3", "2/3", 0.6279]], "relaxed_in": "r²SCAN+rVV10", "starting_structure": "a calculated one from the Alexandria database"}, "values": {"filled_shells": {"La 5d": {"electrons_per_atom": 1.7, "centre_eV": -2.35, "lower_mark_eV": -6.5, "upper_mark_eV": -0.2}, "La 4f": {"electrons_per_atom": 0.2, "centre_eV": -1.5, "lower_mark_eV": -5.1, "upper_mark_eV": -0.2}, "Si 3p": {"electrons_per_atom": 3.2, "centre_eV": -0.59, "lower_mark_eV": -1.7, "upper_mark_eV": -0.2}, "Cl 3p": {"electrons_per_atom": 5.4, "centre_eV": -4.82, "lower_mark_eV": -5.6, "upper_mark_eV": -4.1}}, "shares_within_0.3_eV_of_the_valence_band_top_percent": {"Si 3p": 49, "La 5d": 39, "La 4f": 7, "Cl 3p": 3, "the rest": 2}, "shares_within_0.3_eV_of_the_conduction_band_bottom_percent": {"La 5d": 85, "La 4f": 5, "Cl 3p": 4, "Si 3p": 3, "the rest": 4}, "shares_of_the_highest_filled_state_percent": {"Si 3p": 49, "La 5d": 32, "La 4f": 12, "Cl 3p": 6, "the rest": 1}, "shares_of_the_lowest_empty_state_percent": {"La 5d": 91, "Cl 3p": 3, "La 4f": 2, "the rest": 4}}, "ground_state": {"method": "r²SCAN+rVV10", "program": "our DFT code", "energy_above_hull_meV_per_atom": 14, "magnetic_order": "none"}, "notes_on_the_results": {"notes": ["The remaining notes are on the crystal's structure and ground state.", "The crystal's strongest bonds, judged by their lengths, formed layers before its relaxation, and now form a three-dimensional network.", "At its size, the gap in r²SCAN+rVV10 is typically 20 to 40% too narrow, by our tests, and can be under half the real one."]}, "run_times": {"this_property": ["Our DFT code, r²SCAN+rVV10 single point with density of states (5 atoms, 256 k-points, 1,372-point k-mesh for the density of states): 12 s on 16 vCPUs (Intel Xeon)."]}}